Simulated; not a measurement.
{"formula": "Zr5N2", "space_group": "C2/c", "property": "Bader charges", "method": {"name": "r²SCAN, with Bader's analysis of the density", "program": "our DFT code", "known_error": "In our tests on over 100 crystals, our DFT code's and VASP's mean charges of an element differed by 0.01 e in the median, and by about 0.3 e at most, in perchlorates, where our DFT code's match a calculation with all the electrons."}, "notes": ["Sites are numbered by element in the order of the structure's list, and are given only where an element's atoms differ by 0.05 e or more.", "A Bader charge is not an oxidation state: in a salt it's usually smaller, and in an alloy it also counts how the atoms share the space.", "Our own script averages the atoms' charges, and gives any maximum of the density on a bond between two like atoms of a non-metal or metalloid to those atoms.", "Electrons between the atoms, as in an electride, count as an atom's unless the density has a maximum there."], "values": {"mean_charges_e": {"Zr": 0.79, "N": -1.98}, "charges_of_unlike_sites_e": {"Zr1": 0.51, "Zr2": 0.65, "Zr3": 1.07}, "mean_basin_volumes_Å3": {"Zr": 19.3, "N": 12.4}}, "structure": {"cell": {"a": 14.502, "b": 5.528, "c": 6.243, "beta": 104.08}, "sites": [["Zr", "4e", 0, 0.0798, 0.25], ["Zr", "8f", 0.1029, 0.436, 0.9762], ["Zr", "8f", 0.2045, 0.0678, 0.6354], ["N", "8f", 0.1499, 0.2454, 0.3029]], "relaxed_in": "r²SCAN", "starting_structure": "a calculated one from the Alexandria database"}, "ground_state": {"method": "r²SCAN", "program": "our DFT code", "energy_above_hull_meV_per_atom": 17, "magnetic_order": "none"}, "run_times": {"this_property": ["Our DFT code, r²SCAN single point with Bader charges (14 atoms, 360 k-points): 16 s on 16 vCPUs (AMD EPYC)."]}}